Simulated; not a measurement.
{"formula": "CuI", "space_group": "F-43m", "property": "the elastic constants, and the bulk, shear and Young's moduli", "method": {"name": "small strains, starting from the crystal as relaxed in RPBE", "program": "our DFT code", "run_in": "RPBE", "as_run": ["Our DFT code strained the relaxed crystal, in RPBE."], "in_general": "The cell is strained slightly along each independent direction, its atoms are relaxed, and the elastic constants are read from the stresses, in the ground state's own method and magnetic order. The moduli are Hill's means for a dense polycrystal at 0 K. They say how a perfect crystal gives at first, and nothing of when it yields or breaks. Our DFT code, VASP or ABINIT gives the forces and stresses, and our own scripts fit the constants to them. Outside our DFT code they also relax the atoms, and they correct VASP's stress for its cutoff."}, "notes": ["Our DFT code strained the relaxed crystal, in RPBE."], "structure": {"cell": {"a": 6.194}, "sites": [["Cu", "4a", 0, 0, 0], ["I", "4c", 0.25, 0.25, 0.25]], "relaxed_in": "RPBE", "starting_structure": "a measured one from the Crystallography Open Database"}, "values": {"bulk_modulus_in_GPa": 31, "shear_modulus_in_GPa": 14, "Young's_modulus_in_GPa": 37}, "notes_on_the_results": {"notes": ["Elastic constants in GPa (atoms relaxed under strains of about 1%): C₁₁ = 42.0, C₁₂ = 25.4, C₄₄ = 19.9.", "A polycrystal, by Hill's mean: bulk modulus 30.9 GPa, shear modulus 14.0 GPa, Young's modulus 36.5 GPa, Poisson's ratio 0.30."]}, "run_times": {"this_calculation": ["Our DFT code, RPBE relaxation in a fixed cell for the elastic constants, 2 runs (2 atoms, 7×7×7 k-mesh, 3 steps): 7 to 8 s each on 4 vCPUs (Intel Xeon)."]}}